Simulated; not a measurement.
{"formula": "TmAsS", "space_group": "Pnma", "property": "relaxed structure and formation energy", "method": {"name": "r²SCAN", "program": "our DFT code", "known_error": "On compounds of trivalent lanthanides with 4f in the core in our tests, it missed measured volumes by 1.5% and five formation enthalpies by 0.1 eV per atom on average. Its competing phases and elements may have used one too. Put on one zero, their energies agreed within 0.13 meV per atom in nine of ten, but about one magnetic run in fifty ended in another state."}, "notes": ["A learned potential took the relaxation's first steps, and DFT finished it. No distortion of lower symmetry was looked for, except any that an order of spins or orbitals brings, so the crystal may be unstable against one.", "The hull is built from a list of measured and predicted phases of these elements, in the same method. Most of those were relaxed by a learned potential and then loosely by DFT, which in a few left the potential's cell as it was.", "Tm is calculated as trivalent, with its 4f electrons held in the core, so their moment and levels are left out. Its PAW file is pslibrary's, regenerated with an added f projector that was set by agreement with VASP."], "caution": "Some of these results are doubtful; see the notes after them.", "values": {"formation_energy_eV_per_atom": -1.766, "energy_above_hull_meV_per_atom": 0, "band_gap_eV": 0.0, "states_at_fermi_level_per_eV_per_atom": 0.009, "unenhanced_sommerfeld_coefficient_mJ_per_K2_per_mol_of_atoms": 0.02, "density_g_per_cm3": 7.67, "volume_Å3_per_atom": 19.91, "magnetic_order_without_4f_moments": "none", "dimensions_of_bonding": 3, "is_polar": false, "nearest_neighbours_Å": {"As–As": 2.53, "Tm–S": 2.76}, "neighbours": {"Tm": "5 S (2 at 2.76, 2 at 2.77 and 1 at 2.79 Å) and 4 As (1 at 3.04, 2 at 3.10 and 1 at 3.11 Å)", "As": "4 As (2 at 2.53 and 2 at 2.82 Å) and 4 Tm (1 at 3.04, 2 at 3.10 and 1 at 3.11 Å)", "S": "5 Tm (2 at 2.76, 2 at 2.77 and 1 at 2.79 Å)"}, "shortest_distances_of_other_pairs_Å": {"Tm–Tm": 3.77}, "lowest_mixture_of_other_formulas": [{"formula": "Tm2S3", "space_group": "Ia-3", "share_of_atoms": 0.556, "formation_energy_eV_per_atom": -2.397, "structure_is_from": "the Materials Project"}, {"formula": "TmAs", "space_group": "Fm-3m", "share_of_atoms": 0.222, "formation_energy_eV_per_atom": -1.776, "structure_is_from": "the Materials Project"}, {"formula": "As", "share_of_atoms": 0.222}], "energy_above_that_mixture_meV_per_atom": -40}, "structure": {"cell": {"a": 16.728, "b": 3.768, "c": 3.791}, "sites": [["Tm", "4c", 0.1457, 0.25, 0.2365], ["As", "4c", 0.001, 0.25, 0.7227], ["S", "4c", 0.3127, 0.25, 0.2388]], "relaxed_in": "r²SCAN", "before_relaxation": {"source": "a calculated one from the Materials Project", "space_group": "Pnma", "cell": {"a": 16.733, "b": 3.771, "c": 3.792}, "sites": [["Tm", "4c", 0.1459, 0.25, 0.2374], ["As", "4c", 0.0009, 0.25, 0.7258], ["S", "4c", 0.3126, 0.25, 0.2399]]}}, "notes_on_the_results": {"notes": ["The states at the Fermi level are averaged over about 0.1 eV. The mesh of k-points doesn't resolve so few, so they and the Sommerfeld coefficient are only rough.", "The formation energy is relative to hcp Tm (with weak ferromagnetic 5d moments in r²SCAN; another order or stacking of that metal may lie slightly lower), black As (not its usual form) and orthorhombic S₈.", "Only estimates put some other structures of this formula higher, so one may still be lower. They rest partly on a stored DFT result in VASP's r²SCAN, shifted by a fit to the scale of our DFT code's r²SCAN, and partly on a structure that a learned potential relaxed, and DFT didn't. The nearest are in space groups P4/nmm and Cmce, and are estimated to lie about 5 and 10 meV per atom higher.", "The relaxed crystal is itself among the listed phases, one from the Materials Project, and the Materials Project or the COD lists a sample in its space group.", "Formation energies here have false steps from one lanthanide to the next. The energy above the hull mostly cancels these steps. These calculations overstate the lanthanides' contraction. In our r²SCAN tests against measured cells, insulators' volumes were typically 2% too large with Pr or Nd and 1 to 2% too small with Dy to Tm, against 0.5% too large with Y, La or Lu.", "No moments survive from a start with parallel spins.", "Any gap is under 0.05 eV, as the valence and conduction bands touch or nearly do.", "Its bands, in r²SCAN, touch or overlap only slightly, and that functional can close a real gap.", "In r²SCAN the crystal came out without moments, but a metal with much Tm can have a lower state with weak 5d moments, as the element has. Its formation energy, and any height above the hull, would then be slightly too high."]}, "run_times": {"relaxation_and_ground_state": ["Our DFT code, r²SCAN single point, 4 runs (12 atoms): from 8 s (50 k-points, light settings) to 21 s (192 k-points) on 4 vCPUs (AMD EPYC), summing to 54 s.", "Our DFT code, r²SCAN relaxation, 2 runs (12 atoms): 11 s (180 k-points, 5 steps) and 13 s (84 k-points, 8 steps) on 16 vCPUs (AMD EPYC).", "Our DFT code, r²SCAN single point with band energies, 2 runs (12 atoms, 98 k-points): 12 s (bands at 135 k-points) and 29 s (bands at 584 k-points) on 16 vCPUs (AMD EPYC).", "Our DFT code, r²SCAN single point with band energies, 4 runs (12 atoms, 98 k-points): from 14 s (bands at 23 k-points) to 17 s (bands at 20 k-points) on 4 vCPUs (AMD EPYC), summing to 63 s.", "Together these used 25 vCPU-minutes."]}}